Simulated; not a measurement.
{"formula": "AgInSe2", "space_group": "I-42d", "property": "a U for most anions' p and metals' d shells, and the gap", "method": {"name": "ACBN0, starting from the crystal as relaxed in r²SCAN+rVV10", "program": "Octopus 16.4; Quantum ESPRESSO 7.5", "run_in": "PBEsol+U by ACBN0", "as_run": ["Octopus calculated a U, less its J, for each shell below, from its own orbitals and occupations by ACBN0, self-consistently in PBEsol, without spin or spin–orbit coupling and with no atom moved."], "by_quantity": ["band gap: PBEsol with ACBN0's U's"], "in_general": "ACBN0 gives most anions' p shells and most metals' filled or filling d shells a U, from their Hartree–Fock energy, self-consistently in PBEsol without spin–orbit coupling. Its orbitals aren't orthogonalised, which can change gaps by 1 eV. A magnet starts from its ground state's order, and its orbitals' states aren't searched. On 67 crystals, four magnetic, our tests missed measured gaps by 0.5 eV on average, and by up to 2.4. Octopus calculates the U's and the bands, and Quantum ESPRESSO checks the gap with the same U's. Our own scripts read the gaps from them."}, "notes": ["Octopus calculated a U, less its J, for each shell below, from its own orbitals and occupations by ACBN0, self-consistently in PBEsol, without spin or spin–orbit coupling and with no atom moved.", "Hubbard U: Ag 4d 7.21, In 4d 16.00 and Se 4p 2.52 eV. No other shell gets one. A state counts towards a U by its share on that shell, so the U is smaller, often by half, where the shell's band mixes with another.", "The band edges were sought on the k-mesh, and at the ground state's own edges and nearest valleys."], "structure": {"cell": {"a": 6.124, "c": 11.774}, "sites": [["Ag", "4a", 0, 0, 0], ["In", "4b", 0, 0, 0.5], ["Se", "8d", 0.2556, 0.25, 0.125]], "relaxed_in": "r²SCAN+rVV10", "starting_structure": "a measured one from the Crystallography Open Database"}, "values": {"band_gap_by_ACBN0_in_eV": 0.68, "mean_U_of_the_most_electronegative_anion's_p_shell_by_ACBN0_in_eV": 2.5}, "notes_on_the_results": {"notes": ["Band gap: those U's give 0.68 eV (Quantum ESPRESSO, which checks it, gives 0.70 eV). It is direct. In plain PBEsol, on the same structure, the gap is 0.12 eV."]}, "run_times": {"this_calculation": ["Octopus, PBEsol ACBN0 self-consistent DFT+U ground state with a second run without U (8 atoms, 32 k-points, 44×36×44 real-space grid): 20 min on 16 vCPUs (AMD EPYC)."]}}